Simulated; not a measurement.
{"formula": "Ni10SnP3", "space_group": "P-3m1", "property": "optical response and colour of a metal", "method": {"name": "r²SCAN", "program": "dft", "known_error": "In our tests on 21 metals, its reflectance near 633 nm missed the measured one by 4 percentage points in the median, but by 19 to 28 in copper, TiN and AuAl₂, and in an earlier test by 38 in VN."}, "notes": ["The spectrum is that of independent particles, without local fields or spin–orbit coupling. The free electrons' damping isn't calculated, but taken as 0.1 eV. The transitions between bands are smeared by 0.1 eV, and their lifetimes, which would smooth peaks and dips, are left out.", "A reflectance is a flat surface's at normal incidence, and the colour is that of its mirror reflection in daylight. They and ε are means over polarisations. The film is free-standing and has that mean ε, and the sunlight is AM1.5G. The sphere is far smaller than the wavelength, and a value for a range is a mean over photon energy.", "The lowest plasmon is taken as the first energy at which ε₁ rises through zero with an ε₂ under 2, or under 5 if that zero is sharp. The strongest peak of energy loss can lie far higher. Over 8 eV ε₁ often grazes zero, so the plasmon can be many eV wide, and another zero could have counted. Its energy hasn't been tested against measurement."], "structure": {"cell": {"a": 7.604, "c": 9.535}, "sites": [["Ni", "2c", 0, 0, 0.1195], ["Ni", "2d", "1/3", "2/3", 0.116], ["Ni", "2d", "1/3", "2/3", 0.5962], ["Ni", "6g", 0.3385, 0, 0], ["Ni", "6i", 0.1373, 0.8627, 0.6989], ["Ni", "6i", 0.1887, 0.8113, 0.4276], ["Ni", "6i", 0.4909, 0.5091, 0.2595], ["Sn", "1b", 0, 0, 0.5], ["Sn", "2d", "1/3", "2/3", 0.8609], ["P", "3f", 0.5, 0, 0.5], ["P", "6i", 0.1643, 0.8357, 0.1908]], "relaxed_in": "r²SCAN", "starting_structure": "a measured one from the Crystallography Open Database"}, "values": {"unscreened_plasma_energy_of_free_electrons_eV": 1.35, "least_unscreened_plasma_energy_over_polarisations_eV": 1.18, "polarisation_of_plasmon_and_onset": "along c", "lowest_plasmon_eV": 19.96, "interband_onset_eV": null, "reflectance_percent": {"450 nm": 45, "550 nm": 51, "633 nm": 55, "650 nm": 56}, "permittivity_at_633_nm": {"ε1": -3.0, "ε2": 18}, "interband_ε2": {"0.5 eV": 88, "0.75 eV": 66, "1 eV": 45, "1.25 eV": 32, "1.5 eV": 26, "2 eV": 17, "3 eV": 11, "5 eV": 7.2}, "plasmonic_quality_−ε1/ε2_at_633_nm": 0.17, "colour_CIELAB": {"L*": 77, "a*": 1, "b*": 6, "C*": 6}, "sunlight_absorbed_by_an_opaque_piece_percent": 43, "daylight_through_a_10_nm_film_percent": 28, "width_of_hyperbolic_range_eV": 0.0, "absorption_of_a_small_sphere_in_water_um2_per_um3": {"400 to 700 nm": 19, "700 to 1350 nm": 5.0}, "mean_interband_ε2_from_800_to_2500_nm": 48}, "ground_state": {"method": "r²SCAN", "program": "dft", "energy_above_hull_meV_per_atom": 0, "magnetic_order": "none"}, "notes_on_the_results": {"notes": ["The free electrons' plasma energy is 1.35 eV (1.2 across c and 1.6 along c). The plasmon is given for light polarised along c, where the crystal conducts best. That polarisation's ε₁ first rises through zero at 0.91 eV, but with an ε₂ of 38 that is too damped to count as a plasmon. The lowest zero that is sharp, or has little loss, is the plasmon at 19.96 eV.", "For light polarised along c, the ε₂ of the transitions between bands is already over 1 at 0.3 eV, the lowest energy that is looked at, so no onset is given. A clear window, in which it stays under 1 just above the plasmon, is looked for only where the plasmon lies under 5 eV.", "The absorption of a small sphere of it in water has no strong, clear peak between 0.5 and 5 eV, but rises to 60 μm² per μm³ by 5 eV. The sphere's plasmon needs ε₁ near −3.5 and a small ε₂.", "From 0.36 eV to 0.82 eV, ε₁ is negative for one polarisation and positive for another, and that is the widest of several such stretches. But to count as hyperbolic it has to be larger in size than ε₂ in both, and no such range is 0.05 eV wide. Within that stretch it comes nearest at 0.52 eV, where ε is 29 + 86i across c and −21 + 84i along c."]}, "run_times": {"this_property": ["r²SCAN single point with independent-particle optics (42 atoms, 144 k-points, 620 bands, k·p interpolation between the k-points): 3.9 min on 16 vCPUs (AMD EPYC)."]}}